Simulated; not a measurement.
{"material": "amorphous BaO on InGaAs₂", "family": "amorphous insulators on silicon, germanium and other cubic channels", "design": {"channel": "InGaAs2", "host": "Ba", "guest": null, "share": 0.3, "nitrogen": 0}, "what": "band alignment of amorphous BaO and InGaAs₂(001), as the mean of 10 stacks", "method": "A stack is periodic, with two abrupt interfaces on InGaAs₂(001), and has no native oxide, interlayer or hydrogen. No fixed charge is added. Both of the channel's faces end in Ga and In. The insulator has just enough extra anions to take the electrons of the faces' cut bonds. The channel is an unstrained, ordered cell of eight atoms, and not a random alloy. The insulator was melted and quenched between the faces by the learned potential PET-MAD, with every mass set to 25 u, under restraints that keep the channel whole, its back bonds free of anions, the anions apart and the film unpolarised. Then r²SCAN relaxed it for up to about eight steps at one k-point, with the channel's inner planes held, and lined up the two sides by the potentials at their atoms. The insulator's edges are medians over 4 cells of the glass alone, which PET-MAD quenched and r²SCAN relaxed. They are from PBE0 with 1/ε∞ of exact exchange, in one snapshot of PET-MAD's zero-point and 300 K vibrations. The channel's edges are HSE06's at r²SCAN's lattice, with the valence edge raised as spin–orbit coupling raises r²SCAN's. The code is our DFT code, but for the channel's lattice and spin–orbit shift and the glass's ε∞, which are VASP's. VASP is version 6.6.1, in our patched build r9 for the channel, and our patched build r10 for the permittivity. Stacks and cells of the glass are tested by their structures, with limits of our own, and those that fail are left out of the means. A stack fails if no chain of bonds leads through its insulator, if it holds a molecule of N₂, or if it partly crystallised. A cell of the glass fails for either of the last two reasons, and also counts as partly crystallised if neighbouring cations' bond-order vectors q₆ overlap by over 0.5 on average. One with a bond between two anions is also run in r²SCAN on 2×2×2 k-points, and fails unless it has a gap of at least 0.5 eV there. Any that fail several tests are counted under only one. The method's own check against measurements was made without these tests. PET-MAD gives forces in two ways, as the gradient of its energy and by a quicker direct prediction, which needn't agree with it. The glass alone was quenched with the gradient. The stacks, and the glasses in the method's own check against measurements, were quenched with the direct forces. On average, the middles of the stacks' films are 86% as dense as the glass. The optical permittivity is from r²SCAN in VASP.", "check_against_measurements": {"summary": "This method failed its check, against internal photoemission from one group on 12 channels and photoemission from seven groups on silicon. Between channels, a change in the insulator's conduction edge over the channel's valence edge was 0.68 eV off (root mean square), where 0.5 was allowed and predicting no change gives 0.70. A change of insulator was 0.69 eV off for electrons, against 0.64, and 0.87 for holes, against 0.92. Without silica, both were about twice as far off as predicting no change. Against internal photoemission, the conduction edges of insulators other than silica lay 0.5 eV too low on silicon, on average, and 0.5 eV too high on germanium. Barriers for holes were 0.7 eV too high on average, and Al₂O₃'s and HfO₂'s on silicon 0.9 to 2.3 eV too high. Nine of the alloy channels weren't compared, SiGe among them. The channel's gap, which the barrier for electrons subtracts, is unchecked, as are the density, the permittivity and the bonds.", "properties": {}}, "caveats": ["The potential feels no long-range field, and it sets where the ions near the interface end up, and so the interface's dipole. Melting eight pairs again in r²SCAN moved their mean barriers by up to 0.7 eV, and the standard errors leave that out.", "A stack has a gap if r²SCAN gives it over 0.3 eV at its one k-point. The others are averaged in, and the mean is unsound if they are the majority.", "By our own rule, a cell is partly crystallised if its cations' strongest Bragg peak is over half a perfect crystal's. Glassy ones have 0.15 to 0.4 of it, and some lie between.", "The hybrid's gaps of these glasses can miss those of real films by about 2 eV either way. Silica's is 9.9 eV against a measured 8.9 (Afanas'ev and Stesmans, 2000)."], "percent_of_stacks_with_a_gap": 100.0, "channel_gap_ev": 0.52, "values": {"electron_barrier_ev": 2.153, "hole_barrier_ev": 1.297, "insulator_gap_ev": 3.97, "density_g_cm3": 5.281, "optical_permittivity": 3.736}, "standard_errors_of_sampling": {"electron_barrier_ev": 0.163, "hole_barrier_ev": 0.044, "insulator_gap_ev": 0.14, "density_g_cm3": 0.078, "optical_permittivity": 0.028}, "standard_deviation_between_stacks_ev": 0.113, "with_the_glass_edges_from": {"r2scan": {"electron_barrier_ev": 1.633, "hole_barrier_ev": 0.263}, "hse06": {"electron_barrier_ev": 1.81, "hole_barrier_ev": 0.939}, "dielectric_dependent_pbe0_at_rest": {"electron_barrier_ev": 2.181, "hole_barrier_ev": 1.441}}, "tests_of_the_structures": {"stacks": {"calculated": 10, "passed": 10}, "cells_of_the_glass": {"calculated": 6, "passed": 4, "partly_crystallised": 2}}, "definitions": "The barrier for holes is the channel's valence edge less the insulator's, and that for electrons is the insulator's conduction edge less the channel's. By our own rule, the glass's valence edge passes over one filled level for every 20 anions, which in oxides usually puts it 0.2 to 0.7 eV under the highest, and with nitrogen can put it further. Its conduction edge passes over up to as many empty levels that are spread over fewer than ten atoms.", "run_times": ["r²SCAN and HSE06 on the channel's crystal in our DFT code (8 atoms): 279 s on 16 vCPUs (AMD EPYC).", "melt and quench of the insulator on the channel with PET-MAD, 10 runs (222 atoms): 567 to 1,236 s each on 16 vCPUs (AMD EPYC, Intel Xeon).", "r²SCAN relaxation of the stack in our DFT code, 10 runs (222 atoms): 486 to 791 s each on 16 vCPUs (AMD EPYC, Intel Xeon).", "melt, quench and vibrations of the glass with PET-MAD, on its energy's gradient, 6 runs (88 atoms): 2,094 to 2,319 s each on 4 vCPUs (AMD EPYC).", "r²SCAN relaxation of the glass in our DFT code, 6 runs (88 atoms): 248 to 737 s each on 16 vCPUs (AMD EPYC).", "levels of the glass in our DFT code, once with HSE06 and twice with dielectric-dependent PBE0, 6 runs (88 atoms): 301 to 802 s each on 16 vCPUs (AMD EPYC, Intel Xeon)."]}